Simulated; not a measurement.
{"property": "capture of carriers at a defect's level", "host": "α-Al₂O₃", "formula": "Al2O3", "space_group": "R-3c", "defect": "F on a site of O next to a vacancy of Al", "symbol": "F_O–v_Al", "level": "(+2/+1)", "series": ["Capture at the levels of F_O–v_Al in α-Al₂O₃", "Capture at the (+2/+1) level of F_O in α-Al₂O₃, alone and with a neighbouring defect", "Capture at the (+2/+1) level of v_Al in α-Al₂O₃, alone and with a neighbouring defect"], "method": "Every value is calculated by DFT, and not measured, in our plane-wave PAW DFT code. Each is under its method's name: the screened hybrid HSE06; DD-r²SCAN, which is r²SCAN with a share of 1/ε∞ = 0.322 of unscreened exact exchange; the middle-range hybrid HISS; or plain r²SCAN, whose gap is too narrow. The cell has 190 sites, on r²SCAN's lattice, with one mean-value k-point and smooth cutoffs centred on 510 eV (HSE06 and HISS) and 570 eV (DD-r²SCAN and r²SCAN). Each charge's start came from a search of many sites, shapes and spins in r²SCAN and HSE06, on an earlier build. HSE06 relaxed those starts. To find two states that a downhill path joins, one charge's structure is then given the other charge and relaxed. Each method relaxed both states at those spins, and followed each along the line through the minima, with closed shells kept unpolarised. Lower electronic states were searched for at both minima's structures, and not at the other points. The points take a looser SCF tolerance than the default, which moved a test's energy by under 0.2 meV. Where the carrier leaves its orbital on the defect, the difference of the two curves is extended as a straight line. Levels have Kumagai and Oba's correction (Phys. Rev. B 89, 195205), and count from that method's own band edges. The ions beyond the cell are added, as a second vibration that a point charge displaces, to the relaxation energies, Huang–Rhys factors, light, barriers and cross-sections. Cross-sections follow Alkauskas, Yan and Van de Walle (Phys. Rev. B 90, 075202), on each method's anharmonic curves. All take HSE06's electron–phonon coupling with the bands within 26 meV of the edge, uncorrected for the cell's charge, and a point charge's Sommerfeld factor at HSE06's harmonic mean mass. That analysis is by our own code. There is no spin–orbit coupling, dispersion term, vibrational entropy or narrowing of the gap by vibrations.", "lab_check": {"result": "This kind missed most of the marks that were set before it was compared with measurements. Only its levels passed. The figures are HSE06's, mostly for Si, Ge and GaN, and no gate oxide or silicon nitride was checked.", "levels": "Passed in HSE06 and DD-r²SCAN, and missed in the other two. 55 of 57 were found, and missed by 0.13 eV on average (10% of the gap), and by up to 0.67. DD-r²SCAN's missed by 0.13, HISS's by 0.18 and r²SCAN's by 0.28. Differences within a host missed by 0.14 eV, which is 90% of their mean size, though those over 0.2 eV had the right sign in 93% of pairs. The only three in oxides (Ga₂O₃ and ZnO) were all about 0.4 eV too shallow (34 to 71% of their depth). HSE06's gaps of GaN and AlN are 8% too narrow, and the other hybrids' 5 to 16% too wide. Oxides' gaps may be further off.", "relaxation_energies": "Missed. 20 were too large by 0.17 eV on average (53% of the measured mean), as an offset and not a factor, and the other hybrids' were larger still. In GaN about 0.07 eV of that comes from how the measured ones are defined. Changes within a host were good to 28%, and those over 0.1 eV had the right sign in 96% of pairs. Ten phonon energies were 37% too low, largely as they leave out the ions beyond the cell.", "light": "Missed. All 16 energies were too low, by 0.45 eV on average (17%; DD-r²SCAN's missed by 12% and HISS's by 11%) and by up to 1.3 in ZnO, though changes over 0.2 eV within a host all had the right sign. Ten widths in GaN were within 11% on average, but their order was unreliable.", "cross_sections": "Missed badly. 30 of 44 got a value. The 16 that release under three times their relaxation energy were off by a median factor of 10, and by up to 10⁵. The other 14 were off by a median factor of about 6,000, and by up to 10¹⁰ or more, nearly all too low, as were all 7 at attractive centres.", "barriers": "Missed. The cross-sections' own had a value for only 11, which missed by 0.02 eV on average, or as much as their size. Of the 16 classical barriers on the curves, 8 were under 0.1 eV, and the rest were 0.12 to 2.3 eV. So a high barrier or a small cross-section here doesn't show that the real capture is slow."}, "known_error": "A random sample, of 69 levels of 25 defects, was repeated in HSE06 in a cell about twice as large, at one k-point. In gaps over 2 eV the levels moved by 0.3% of the gap on average, the relaxation energies by 1.5% of their mean and the barriers by 5% of theirs. In narrower gaps those were 1.3%, 7% and 27%, the last mostly in a few cases. Cross-sections typically moved under twofold, but at worst by over 10⁵ (in Ge). By the later, fuller set of those repeats, about one in nine distances between the minima, and one in seven Huang–Rhys factors, moved by 10% or more. Searching 26 crossings in all coordinates changed their barriers by about 20% of their mean, and lowered 5 by over 0.1 eV. In a small cell, VASP's HSE06 repeated 172 sums of the two relaxation energies to 0.3% of their mean in the wider gaps, and to 0.5% in the narrower. In one more it ended in another electronic state, and was 55% higher. A barrier that rests on an extended curve is rough. Searching 61 defects again, with three times the random moves, found a lower state at 7 of their 183 stable charges (4%).", "definitions": "Q is the mass-weighted distance along the straight line from the higher charge's minimum (x = 0) to the lower's (x = 1). A charge's relaxation energy is its energy at the other's structure above its own minimum. Its phonon energy is from the cell's curvature along Q about that minimum, and its Huang–Rhys factor counts the phonons in its relaxation. A barrier on the curves is the least classical energy at which the two states meet, with the carrier at its band's edge. Tunnelling or a crossing off the line can make a real activation energy far lower, and a repulsive centre's field adds to it. Marcus's is (released − λ)²/4λ, for the mean relaxation energy λ, where the two are within twofold. A capture is inverted if it releases more than the final charge's relaxation energy. Light's energies are vertical ones, between the level and that band's edge. They're given where they lie in the gap and both charges keep the carrier on the defect, and don't show that it glows. A width is at half height, for a Gaussian. It takes one vibration along the line for all those in the cell, and so is narrower than they would give wherever soft and stiff ones both take part. A cross-section is for direct capture by many phonons alone, into one final structure, and is the coefficient over √(3kT/m), with the density-of-states mass. It leaves out capture through excited or hydrogen-like states, other vibrations, Auger capture and light, so a real one can be far larger. The carrier is taken to be in its band, though many oxides trap holes by themselves. A host's atom between the sites, with an empty site beside it, has sometimes just swung aside by about 1 Å, with its bonds whole. A small v is a vacancy.", "notes_with_values_in_HSE06_unless_they_name_another_method": ["Some of these results are doubtful; see the notes after them."], "band_gap_eV": {"HSE06": 8.11, "DD-r²SCAN": 10.15, "HISS": 9.45, "r²SCAN": 7.15}, "level_above_valence_band_eV": {"HSE06": 0.73, "DD-r²SCAN": 1.77, "HISS": 1.22, "r²SCAN": 0.1}, "distance_between_the_minima_u½Å": {"HSE06": 1.54, "DD-r²SCAN": 1.6, "HISS": 1.59, "r²SCAN": 1.31}, "longest_move_of_an_atom_Å": {"HSE06": 0.14, "DD-r²SCAN": 0.17, "HISS": 0.17, "r²SCAN": 0.11}, "part_of_each_relaxation_energy_from_ions_beyond_the_cell_eV": 0.39, "states": [{"charge": 2, "net_spin_μB": 2, "structure_in_HSE06": "One F lies on a 4-fold site of O, with 3 Al at 1.84 to 2.03 Å. A 6-fold site of Al is empty, 1.93 Å from the F. Of the host's other atoms, these have drawn together: O–O from 2.73 to 1.48 Å. Of the host's other atoms, these have drawn apart: O–Al from 1.97 to 2.95 Å.", "relaxation_is_a_rough_one_from_an_extended_curve_in": "r²SCAN", "relaxation_energy_eV": {"HSE06": 1.17, "DD-r²SCAN": 1.55, "HISS": 1.54, "r²SCAN": 0.76}, "phonon_energy_meV": {"HSE06": 58, "DD-r²SCAN": 62, "HISS": 62, "r²SCAN": 49}, "Huang_Rhys_factor": {"HSE06": 17.0, "DD-r²SCAN": 22.0, "HISS": 22.0, "r²SCAN": 11.0}}, {"charge": 1, "net_spin_μB": 1, "structure_in_HSE06": "One F lies on a 4-fold site of O, with 3 Al at 1.84 to 2.03 Å. A 6-fold site of Al is empty, 1.94 Å from the F. Of the host's other atoms, these have drawn together: O–O from 2.73 to 1.48 Å. Of the host's other atoms, these have drawn apart: O–Al from 1.97 to 2.94 Å.", "relaxation_energy_eV": {"HSE06": 1.46, "DD-r²SCAN": 1.7, "HISS": 1.71, "r²SCAN": 0.95}, "phonon_energy_meV": {"HSE06": 65, "DD-r²SCAN": 68, "HISS": 68, "r²SCAN": 61}, "Huang_Rhys_factor": {"HSE06": 20.0, "DD-r²SCAN": 23.0, "HISS": 23.0, "r²SCAN": 13.0}}], "electron_capture": {"reaction": "F_O–v_Al(+2) + e⁻ → F_O–v_Al(+1)", "centre": "attractive", "energy_released_eV": {"HSE06": 7.39, "DD-r²SCAN": 8.37, "HISS": 8.22, "r²SCAN": 7.05}, "barrier_rests_on_an_extended_curve_in": "HSE06, DD-r²SCAN, HISS and r²SCAN", "barrier_on_the_curves_eV": {"HSE06": "over 2.5", "DD-r²SCAN": "over 2.5", "HISS": "over 2.5", "r²SCAN": "over 2.5"}, "Marcus's_barrier_eV": {"HSE06": "over 2.5", "DD-r²SCAN": "over 2.5", "HISS": "over 2.5", "r²SCAN": "over 2.5"}, "emitted_light_eV": {"HSE06": 5.92, "DD-r²SCAN": 6.67, "HISS": 6.52, "r²SCAN": 6.1}, "its_width_at_0_K_eV": {"DD-r²SCAN": 0.84, "HISS": 0.84, "r²SCAN": 0.62}, "absorbed_light_that_frees_the_carrier_eV": {"DD-r²SCAN": 9.93}, "doubts_on_the_cross_section": "In HSE06 the capture releases over three times its relaxation energy, where one vibration gives far too little, and other routes usually take over. An attractive centre often captures much faster through its hydrogen-like states.", "direct_multiphonon_cross_section_at_300_K_cm²": {"HSE06": "under 1e-24", "DD-r²SCAN": "under 1e-24", "HISS": "under 1e-24", "r²SCAN": "under 1e-24"}, "in_HSE06": {"coupling_eV_per_u½Å": 0.012, "coupling_taken_at": "F_O–v_Al(+1)", "Sommerfeld_factor_at_300_K": 20.0}}, "hole_capture": {"reaction": "F_O–v_Al(+1) + h⁺ → F_O–v_Al(+2)", "centre": "repulsive", "energy_released_eV": {"HSE06": 0.73, "DD-r²SCAN": 1.77, "HISS": 1.22, "r²SCAN": 0.1}, "barrier_rests_on_an_extended_curve_in": "DD-r²SCAN", "barrier_on_the_curves_eV": {"HSE06": 0.06, "DD-r²SCAN": 0.01, "HISS": 0.02}, "Marcus's_barrier_eV": {"HSE06": 0.07, "DD-r²SCAN": 0.0, "HISS": 0.02, "r²SCAN": 0.17}, "emitted_light_eV": {"DD-r²SCAN": 0.22}, "absorbed_light_that_frees_the_carrier_eV": {"HSE06": 2.19, "DD-r²SCAN": 3.48, "HISS": 2.93, "r²SCAN": 1.05}, "doubts_on_the_cross_section": "In HSE06 the curves cross close to the minimum at which the coupling was taken, where a coupling that is linear in the move vanishes, so the cross-section may be off tenfold or more, mostly by being too small. With the coupling at F_O–v_Al(+2) instead, HSE06 gives 3.9e-18 cm², though that coupling may be another orbital's.", "direct_multiphonon_cross_section_at_300_K_cm²": {"HSE06": 1.6e-19, "r²SCAN": 2e-20}, "in_HSE06": {"coupling_eV_per_u½Å": 0.052, "coupling_taken_at": "F_O–v_Al(+1)", "Sommerfeld_factor_at_300_K": 0.0013, "coefficient_at_300_K_cm³_per_s": 1.3e-12, "cross_section_cm²": {"150 K": 1.8e-20, "450 K": 5.2e-19}, "its_activation_energy_near_300_K_eV": 0.08}}, "agreement_between_methods": {"the_level_lies": {"in the gap's lower half": "HSE06, DD-r²SCAN, HISS and r²SCAN"}, "the_lower_barrier_on_the_curves_is": {"the hole's": "HSE06, DD-r²SCAN, HISS and r²SCAN"}, "the_electron's_capture_is": {"inverted": "HSE06, DD-r²SCAN, HISS and r²SCAN"}, "the_hole's_capture_is": {"not inverted": "HSE06, HISS and r²SCAN", "inverted": "DD-r²SCAN"}, "range_of_λ_among_the_hybrids_as_percent_of_its_mean": 21}, "atoms_in_HSE06": {"orbital_that_takes_the_carrier": "By Löwdin's projections at x = 0.5 and one k-point, which can make like atoms differ, it has 62% on O5 (mostly p), 16% on O7 (mostly p) and 5% on O3 (mostly p), and 4% on the half of the atoms that is furthest from the defect.", "bonds_and_near_distances_that_change_most_Å_from_+2_to_+1": ["O5–O7 2.39 → 2.61", "O6–Al5 1.929 → 2.053", "O5–Al4 1.941 → 1.818", "O5–Al5 1.879 → 1.761", "O7–Al7 2.041 → 1.944", "O5–O4 4.297 → 4.207", "Al6–O5 1.849 → 1.766", "O3–O1 3.319 → 3.400", "O5–F1 2.992 → 2.915", "Al6–O9 1.850 → 1.928"], "shortest_distances_between_a_vacancy's_neighbours_Å": ["O–O 1.48 → 1.48 (2.73 in the perfect crystal)", "O–O 2.56 → 2.57 (2.62 in the perfect crystal)", "O–O 2.63 → 2.62 (2.53 in the perfect crystal)", "O–O 2.67 → 2.64 (2.53 in the perfect crystal)", "O–O 2.70 → 2.68 (2.62 in the perfect crystal)", "O–O 2.72 → 2.70 (2.87 in the perfect crystal)"], "columns": "atom | place at x = 0, in Å from the defect's middle | move to x = 1, in Å | moments at x = 0 and 1, in μB | Bader charges likewise", "nearest_atoms": ["F1 | -0.40 0.76 0.43 | 0.01 0.01 0.02 | 0.00 0.00 | -0.93 -0.93", "O1 | -0.01 -2.17 -0.25 | 0.04 -0.05 0.04 | 0.04 0.02 | -0.80 -0.81", "O2 | 0.88 -2.22 -1.42 | 0.02 -0.02 0.03 | 0.00 0.00 | -0.94 -0.94", "Al1 | -2.02 0.61 1.30 | 0.00 0.00 -0.01 | 0.00 0.00 | 2.60 2.60", "Al2 | 0.42 2.05 1.76 | 0.00 0.00 -0.01 | 0.00 0.00 | 2.59 2.59", "Al3 | 0.45 1.94 -0.99 | -0.01 -0.01 -0.01 | 0.00 0.00 | 2.60 2.59", "O3 | 1.09 0.51 -1.86 | 0.05 0.03 0.02 | 0.04 0.01 | -1.67 -1.69", "O4 | 2.28 -0.90 0.47 | 0.00 -0.01 0.00 | 0.74 0.73 | -1.03 -1.04", "O5 | -1.24 -0.77 -2.00 | 0.07 0.04 0.08 | 0.68 0.00 | -1.09 -1.70", "Al4 | 0.36 -0.66 -3.09 | -0.06 0.00 0.11 | 0.01 0.00 | 2.59 2.59", "Al5 | -1.96 -2.17 -0.96 | 0.06 0.10 -0.07 | 0.01 0.00 | 2.59 2.59", "Al6 | -2.06 0.74 -2.66 | 0.04 -0.10 0.03 | 0.01 0.00 | 2.59 2.59", "O6 | -2.60 -3.35 0.42 | -0.01 0.01 0.00 | 0.00 0.00 | -1.72 -1.72", "O7 | -2.70 -0.66 -3.89 | -0.06 0.03 -0.10 | 0.17 0.00 | -1.59 -1.73", "O8 | 2.06 1.88 -3.95 | 0.00 0.01 -0.01 | 0.00 0.00 | -1.72 -1.73", "O9 | -2.72 1.91 -3.94 | 0.00 -0.02 0.01 | 0.00 0.00 | -1.73 -1.72", "Al7 | -1.96 0.63 -5.29 | -0.03 -0.01 0.03 | 0.00 0.00 | 2.59 2.59"]}, "curves_in_HSE06": {"columns": "x | Q in u½Å | the cell's energy in eV above its own minimum, of F_O–v_Al(+2) | of F_O–v_Al(+1). Brackets mark a point that the curve leaves out, as one charge's electrons are changing their state there or before it, and a dash one that wasn't obtained.", "points": ["-1.62 | -2.49 | 2.605 | –", "-1.20 | -1.84 | 1.403 | –", "-0.79 | -1.21 | 0.604 | –", "-0.39 | -0.60 | 0.147 | (1.609)", "0.00 | 0.00 | 0.000 | (1.067)", "0.25 | 0.38 | 0.058 | 0.644", "0.50 | 0.77 | 0.226 | 0.289", "0.75 | 1.15 | 0.481 | 0.073", "1.00 | 1.54 | 0.775 | 0.000", "1.35 | 2.07 | (1.165) | 0.144", "1.71 | 2.62 | – | 0.606", "2.07 | 3.18 | – | 1.407", "2.44 | 3.75 | – | 2.609"]}, "repeats": {"HSE06_in_80_sites_at_one_k_point": {"level_above_valence_band_eV": 0.67, "distance_u½Å": 1.51, "relaxation_energies_eV": [1.21, 1.5], "barriers_eV": {"electron": "over 2.5", "hole": 0.08}}}, "host_crystal": {"primitive_cell_Å": ["-4.7596 0.0000 0.0000", "2.3798 -4.1219 0.0000", "-2.3798 1.3740 4.3321"], "supercell_matrix": [[-2, -3, -1], [0, 2, -1], [3, 0, -1]], "nearest_image_Å": 12.7, "means_over_directions_in_r²SCAN": {"optical_permittivity": 3.1, "static_permittivity": 10.1, "mean_longitudinal_optical_phonon_meV": 108}, "masses_of_one_band_and_valley_in_HSE06": {"electron": {"density_of_states": 0.38, "harmonic_mean": 0.38}, "hole": {"density_of_states": 2.1, "harmonic_mean": 0.9}}}, "notes_on_the_results": {"notes_with_values_in_HSE06_unless_they_name_another_method": ["In the search for starts F_O–v_Al(+2) had another spin within 0.1 eV, so its spin is undecided.", "In r²SCAN the search's lowest F_O–v_Al(+2) had a net spin of 4 μB, but that method's values here are at HSE06's spin.", "In r²SCAN the search's lowest F_O–v_Al(+1) had a net spin of 3 μB, but that method's values here are at HSE06's spin.", "In HSE06 the carrier changes its orbital on the defect between the minima. The curves keep to one orbital, so barriers beyond that change are less sure."]}, "run_times": ["HSE06 relaxation and search for lower electronic states in our DFT code, 3 runs (189 atoms): 22 to 30 s each on one H100.", "HSE06 in our DFT code: both charges' relaxations, the points of both curves, and the searches for lower electronic states, 2 runs (79 to 189 atoms): 88 to 170 s each on one H100.", "HSE06 relaxation of the perfect supercell, and band edges in the primitive cell, in our DFT code, 2 runs (80 to 190 atoms): 9 to 22 s each on one H200.", "HSE06 electron–phonon couplings with the band edges in our DFT code (189 atoms): 133 s on one H100.", "DD-r²SCAN in our DFT code: both charges' relaxations, the points of both curves, and the searches for lower electronic states (189 atoms): 256 s on one H100.", "DD-r²SCAN relaxation of the perfect supercell, and band edges in the primitive cell, in our DFT code (190 atoms): 15 s on one H100.", "HISS in our DFT code: both charges' relaxations, the points of both curves, and the searches for lower electronic states (189 atoms): 214 s on one H100.", "HISS relaxation of the perfect supercell, and band edges in the primitive cell, in our DFT code (190 atoms): 28 s on one H200.", "r²SCAN in our DFT code: both charges' relaxations, the points of both curves, and the searches for lower electronic states (189 atoms): 971 s on 32 vCPUs (Intel Xeon 6975P-C).", "r²SCAN relaxation of the perfect supercell, and band edges in the primitive cell, in our DFT code (190 atoms): 20 s on 32 vCPUs (Intel Xeon)."]}